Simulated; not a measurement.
{"formula": "Na2TlBiBr6", "space_group": "R3", "property": "refractive index and optical absorption", "method": {"name": "r²SCAN with spin–orbit coupling, by independent particles, with the shift that would give HSE06's gap without the coupling, and without excitons, local fields or phonons", "program": "dft", "known_error": "In our tests it missed 15 measured gaps of compounds of Tl, Pb or Bi by 0.4 eV on average, mostly too low, and eight refractive indices were 4% too high."}, "notes": ["Each transition is smeared by 0.1 eV, which limits how well an onset is placed.", "In our tests on five halides of Tl or Pb, HSE06's gap with the coupling was 0.4 to 1.0 eV narrower than the measured one.", "The remaining notes are on the crystal's structure and ground state.", "Without spin–orbit coupling, the gap in r²SCAN+rVV10 of a compound of Pb, Bi or Po can be far wider than the real one, as it is in PbTe and Bi₂Te₃.", "With spin–orbit coupling a gap in r²SCAN+rVV10 is usually too narrow, so it needn't be nearer the real one than the gap without."], "values": {"refractive_index_at_long_wavelengths": 2.08, "electronic_permittivity": 4.34, "refractive_index_at_589_nm": 2.25, "refractive_index_at_589_nm_by_polarisation": {"across c": 2.25, "along c": 2.24}, "birefringence_at_long_wavelengths": 0.008, "birefringence_at_589_nm": 0.01, "abbe_number": null, "onset_of_direct_absorption_at_1_per_μm_eV": 2.59, "onset_above_band_gap_eV": 0.03, "onset_of_direct_absorption_at_10_per_μm_eV": 3.0, "direct_absorption_at_589_nm_per_μm": 0, "efficiency_of_an_ideal_solar_cell_0.5_μm_thick_by_direct_absorption_percent": 10.2}, "structure": {"cell": {"a": 7.489, "c": 20.328}, "sites": [["Na", "3a", 0, 0, 0], ["Na", "3a", 0, 0, 0.4824], ["Tl", "3a", 0, 0, 0.1952], ["Bi", "3a", 0, 0, 0.6749], ["Br", "9b", -0.0043, 0.3393, 0.4148], ["Br", "9b", 0.0152, 0.6076, 0.2518]], "relaxed_in": "r²SCAN+rVV10", "starting_structure": "a calculated one from the Alexandria database"}, "ground_state": {"method": "r²SCAN+rVV10", "program": "dft", "energy_above_hull_meV_per_atom": 33, "magnetic_order": "none"}, "notes_on_the_results": {"notes": ["Every transition is moved up by 0.40 eV, which without the coupling would make the least direct gap 3.77 eV, as in HSE06. The coupling narrows r²SCAN's least direct gap by 1.18 eV, to 2.18 eV, which the shift makes 2.58 eV. It narrows r²SCAN's band gap by 1.12 eV, and the same change turns the 3.68 eV in HSE06 into 2.56 eV.", "The polarisations' onsets lie close together: their spread, from where one reaches 1 per μm to where all do, is 0.03 eV.", "Up to 10 eV, the mean ε₂, smoothed by 0.1 eV, has peaks of 3.2 at 3.4 eV, 4.7 at 4.5 eV and 4.9 at 6.0 eV.", "The mean index rises by 0.2260 from 656 to 486 nm, for an Abbe number of 5.5, which doesn't count, since the crystal absorbs at or near those wavelengths.", "Sunlight (AM1.5G) offers 5.5 mA/cm² above the band gap of 2.56 eV, of which a film 500 nm thick on a mirror, with no reflection at its front, absorbs 4.9. With only the radiative loss of a perfect absorber with that gap, a film's efficiency would be 10.2%.", "Without the coupling, by the same functional and shift, absorption would reach 1 per μm at 3.77 eV, which is 0.09 eV above its band gap of 3.68 eV; the index at 589 nm would be 2.12; the Abbe number would be 13.8; a film's efficiency would be 0.3%."]}, "run_times": {"this_property": ["r²SCAN single point, 2 runs (10 atoms): 5 s (3×3×3 k-mesh) and 13 s (5×5×5 k-mesh) on 4 vCPUs (AMD EPYC).", "r²SCAN single point with band energies, 6 runs (10 atoms, 3×3×3 k-mesh): from 6 s (bands at 8 k-points) to 16 s (bands at 30 k-points) on 4 vCPUs, summing to 58 s.", "HSE06 single point with band energies (10 atoms, 16 k-points, bands at 4 k-points): 23 s on 16 vCPUs (AMD EPYC).", "r²SCAN+SOC single point with band energies (10 atoms, 3×3×3 k-mesh, with a search for the band edges over many further k-points): 8 s on 16 vCPUs (AMD EPYC).", "r²SCAN+SOC single point with independent-particle optics (10 atoms, 4×4×4 k-mesh, 12×12×12 k-mesh for the optics, 202 bands): 5.0 min on 16 vCPUs (AMD EPYC).", "r²SCAN single point with independent-particle optics (10 atoms, 4×4×4 k-mesh, 12×12×12 k-mesh for the optics, 101 bands): 49 s on 16 vCPUs (AMD EPYC).", "r²SCAN single point with independent-particle optics (10 atoms, 4×4×4 k-mesh, 101 bands, k·p interpolation between the k-points): 32 s on 4 vCPUs (AMD EPYC).", "Together these used 1.8 vCPU-hours."]}}